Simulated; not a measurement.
{"formula": "Li2Tl2PuSe4", "space_group": "C2/m", "property": "refractive index and optical absorption", "method": {"name": "r²SCAN+rVV10 by independent particles, moved to HSE06's gap, without excitons, local fields, phonons or spin–orbit coupling", "program": "dft", "known_error": "We have no test on magnets, and in our tests on 54 other crystals with direct gaps over 1.2 eV, it missed the refractive index measured below the gap by 3% on average."}, "notes": ["Spin–orbit coupling, which is left out, splits a partly filled f shell, and may change the gap and this spectrum markedly.", "The onsets share the error of HSE06's gap. We have no test on such magnets, and in our tests on four magnetic dioxides of actinides HSE06 missed the measured gap by 0.3 eV on average.", "The remaining notes are on the crystal's structure and ground state.", "A partly filled 5f shell has several states in r²SCAN, and a calculation can end in one that is up to 0.1 eV per atom above the lowest, with another gap and another ranking of the magnetic orders.", "r²SCAN puts the filled 5f levels of plutonium too high and the empty ones too low, so the real gap may be much wider than r²SCAN's.", "r²SCAN+rVV10 can choose the wrong magnetic order, or give one to a crystal that really has none."], "caution": "Some of these results are doubtful; see the notes after them.", "values": {"refractive_index_at_long_wavelengths": 2.94, "electronic_permittivity": 8.62, "refractive_index_at_589_nm": 3.0, "refractive_index_at_589_nm_by_polarisation": {"nearly perpendicular to the bc plane": 2.79, "at 3° from c": 3.0, "at 5° from b": 3.21}, "birefringence_at_long_wavelengths": 0.287, "birefringence_at_589_nm": 0.419, "abbe_number": null, "onset_of_direct_absorption_at_1_per_μm_eV": 1.27, "onset_above_band_gap_eV": 0.21, "onset_of_direct_absorption_at_10_per_μm_eV": 1.78, "direct_absorption_at_589_nm_per_μm": 19, "efficiency_of_an_ideal_solar_cell_0.5_μm_thick_by_direct_absorption_percent": 25.8}, "structure": {"cell": {"a": 15.254, "b": 4.227, "c": 7.594, "beta": 111.04}, "sites": [["Li", "4i", 0.3175, 0, 0.0119], ["Tl", "4i", 0.1382, 0, 0.56], ["Pu", "2a", 0, 0, 0], ["Se", "4i", 0.1981, 0, 0.182], ["Se", "4i", 0.4856, 0, 0.2379]], "relaxed_in": "r²SCAN+rVV10", "starting_structure": "a calculated one from the Alexandria database"}, "ground_state": {"method": "r²SCAN+rVV10", "program": "dft", "energy_above_hull_meV_per_atom": 28, "magnetic_order": "antiferromagnetic"}, "notes_on_the_results": {"notes": ["Every transition is moved up by 0.67 eV, which makes the least direct gap 1.27 eV, as in HSE06. The band gap in HSE06 is 1.06 eV, and without phonons nothing is absorbed between the two.", "The transition across r²SCAN+rVV10's least direct gap is forbidden or nearly so: its Kane energy 2|p|²/m is under 0.01 eV. The first transition at that point whose mean Kane energy is 1 eV or more lies 2.48 eV higher.", "Some polarisation reaches 1 per μm at 1.27 eV, and at 1.40 eV all of them do, a spread of 0.14 eV. The first polarisation lies at 37° from b and the last at 32° from c, 83° apart.", "Up to 8 eV, the mean ε₂, smoothed by 0.1 eV, has peaks of 5.4 at 2.0 eV and 10 at 4.9 eV.", "Light of 589 nm lies above the direct gap, so the index there is the real part of a complex one, which we haven't tested and which can change fast with the wavelength. The mean index doesn't rise from 656 nm to 486, where it is 3.26 and 2.77, so it has no Abbe number.", "Sunlight (AM1.5G) offers 45.2 mA/cm² above the band gap of 1.06 eV, of which a film 500 nm thick on a mirror, with no reflection at its front, absorbs 36.7 by direct transitions. With only the radiative loss of a perfect absorber with that gap, a film's efficiency would be 25.8%. That is as uncertain as the absorption near the edge.", "The shift exceeds the gap that it corrects, so the strength of the absorption near the edge is uncertain. Where that absorption is strong, the index is uncertain too, even at long wavelengths. In a magnet one shift for all transitions is crude, and those within an ion's own shell, which colour many such crystals, are missing. Its magnetic order, with its orbitals, has less symmetry than the given structure, and so adds to any difference between polarisations. Domains, or warmth, would average that part out. With Tl and Pu, spin–orbit coupling could lower the edge by anything from almost nothing to about 1.2 eV, and no value from this spectrum is corrected for that. If p, d or f levels of Tl and Pu form a band edge, spin–orbit coupling mixes them, which can brighten a weak or forbidden transition, though not one that parity forbids, and can shrink the spread between polarisations. r²SCAN+rVV10 misplaces the f levels of Pu, so the transitions from or to them are unreliable.", "The remaining notes are on the crystal's structure and ground state.", "The ground state's moments on plutonium are the spins alone, without the orbital moments that spin–orbit coupling brings. The real moments on plutonium, and their order, may be quite different, or they may vanish.", "In its magnetic order, a distortion strains the crystal by up to 0.3%, which is averaged out in the structure that is given."]}, "run_times": {"this_property": ["HSE06 single point with band energies (18 atoms, 18 k-points, bands at 6 k-points, spin-polarised): 19 min on 16 vCPUs (AMD EPYC).", "PBEsol+U single point, 2 runs (18 atoms, 8 k-points, spin-polarised): 32 s to 5.0 min each on 4 vCPUs (Intel Xeon).", "PBEsol+U search for the lowest filling of the orbitals (18 atoms, 8 k-points, spin-polarised, light settings): 7.2 min on 4 vCPUs (Intel Xeon).", "HSE06 single point with band energies, with its SCF unconverged, 2 runs (18 atoms, 18 k-points, bands at 6 k-points, spin-polarised): 6.4 to 16 min each on 16 vCPUs (Intel Xeon).", "r²SCAN+rVV10 single point with independent-particle optics, 2 runs (18 atoms, 100 k-points, spin-polarised): 1.9 min (1 k-point for the optics, 52 empty bands) and 40 min (107 empty bands, k·p interpolation between the k-points) on 16 vCPUs.", "Together these used 23 vCPU-hours."]}}